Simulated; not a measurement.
{"series": "Y on Si's site in different crystals, at a charge of −1, as a scatterer of heat", "what_changes": "the host, in order of its own conductivity", "about": "These values are gathered from the members' own records, and the series may have further members that aren't given here. A pair of members is compared in the methods that have both. The methods disagree on it if two put it in opposite orders, each by more than any stated margin, and it's otherwise too close to tell if one is within that margin. Signs are counted likewise. A percentage is null where the mean size is within the margin. Agreement between methods doesn't show that they're right.", "quantities": [{"quantity": "the thermal resistivity that 1e20 defects per cm³ add at 300 K, in m K/kW", "methods_and_checks": ["Each value is from VASP's force constants in that method, our T-matrix for one defect, and phono3py's Boltzmann equation, with our own sum over the three lowest branches. HSE06 and PBEsol take part of their force constants from r²SCAN, so the three aren't independent. Scattering by free carriers is left out, and for dopants that give them the measured added resistivity is typically four times r²SCAN's. For other impurities r²SCAN's is typically off by a factor of 1.6, either way. Both missed our pass mark of 1.5. Defects nearly always lower the conductivity, so the tally of signs says little here."], "members": [{"member": "Si", "note": "It's rough in r²SCAN and HSE06, for a reason that its own record gives. In r²SCAN the guest has moved 0.8 Å off the site of the Si that it replaces, so it isn't a plain substitution.", "r²SCAN": 19.3, "HSE06": 18.1}, {"member": "β-Si3N4", "note": "Our conductivity of pure β-Si3N4 is 1.5 to 2 times the measured one.", "r²SCAN": 11.7, "HSE06": 11.5, "PBEsol": 13.4}, {"member": "4H-SiC", "note": "It's at 2a (0, 0, 0).", "r²SCAN": 4.36, "HSE06": 4.34, "PBEsol": 4.64}, {"member": "3C-SiC", "r²SCAN": 3.53, "HSE06": 3.53, "PBEsol": 3.79}], "agreement": {"all methods": {"on_each_member's_sign": {"agree": 4, "disagree": 0}, "on_each_pair's_order": {"agree": 6, "disagree": 0}}, "HSE06 against r²SCAN": {"on_each_member's_sign": {"agree": 4, "disagree": 0}, "on_each_pair's_order": {"agree": 6, "disagree": 0}, "mean_difference": -0.355, "mean_absolute_difference_as_percent_of_the_mean_size": 3.7, "mean_absolute_difference_in_changes_between_members_as_percent_of_their_mean_size": 6.9}, "PBEsol against r²SCAN": {"on_each_member's_sign": {"agree": 3, "disagree": 0}, "on_each_pair's_order": {"agree": 3, "disagree": 0}, "mean_difference": 0.747, "mean_absolute_difference_as_percent_of_the_mean_size": 11.4, "mean_absolute_difference_in_changes_between_members_as_percent_of_their_mean_size": 17.6}}}, {"quantity": "the fall in the conductivity, as a mean over directions, at 300 K with 1e20 defects per cm³, in per cent", "methods_and_checks": ["Each value is from VASP's force constants in that method, our T-matrix for one defect, and phono3py's Boltzmann equation, with our own sum over the three lowest branches. HSE06 and PBEsol take part of their force constants from r²SCAN, so the three aren't independent. Scattering by free carriers is left out, and for dopants that give them the measured added resistivity is typically four times r²SCAN's. For other impurities r²SCAN's is typically off by a factor of 1.6, either way. Both missed our pass mark of 1.5. Defects nearly always lower the conductivity, so the tally of signs says little here."], "members": [{"member": "Si", "note": "It's rough in r²SCAN and HSE06, for a reason that its own record gives. In r²SCAN the guest has moved 0.8 Å off the site of the Si that it replaces, so it isn't a plain substitution.", "r²SCAN": 75.4, "HSE06": 75.2}, {"member": "β-Si3N4", "note": "Our conductivity of pure β-Si3N4 is 1.5 to 2 times the measured one.", "r²SCAN": 70.9, "HSE06": 70.5, "PBEsol": 68.9}, {"member": "4H-SiC", "note": "It's at 2a (0, 0, 0).", "r²SCAN": 64.3, "HSE06": 66.3, "PBEsol": 65.8}, {"member": "3C-SiC", "r²SCAN": 62.7, "HSE06": 64.6, "PBEsol": 63.7}], "agreement": {"margin": 1.0, "all methods": {"on_each_member's_sign": {"agree": 4, "disagree": 0}, "on_each_pair's_order": {"agree": 6, "disagree": 0}}, "HSE06 against r²SCAN": {"on_each_member's_sign": {"agree": 4, "disagree": 0}, "on_each_pair's_order": {"agree": 6, "disagree": 0}, "mean_difference": 0.825, "mean_absolute_difference_as_percent_of_the_mean_size": 1.6, "mean_absolute_difference_in_changes_between_members_as_percent_of_their_mean_size": 20.8}, "PBEsol against r²SCAN": {"on_each_member's_sign": {"agree": 3, "disagree": 0}, "on_each_pair's_order": {"agree": 3, "disagree": 0}, "mean_difference": 0.167, "mean_absolute_difference_as_percent_of_the_mean_size": 2.3, "mean_absolute_difference_in_changes_between_members_as_percent_of_their_mean_size": 42.7}}}, {"quantity": "the guest's mean stiffness against being moved alone, as a change in per cent from that of the atom that it replaces", "methods_and_checks": ["Each value is from VASP's force constants in that method, our T-matrix for one defect, and phono3py's Boltzmann equation, with our own sum over the three lowest branches. HSE06 and PBEsol take part of their force constants from r²SCAN, so the three aren't independent. Scattering by free carriers is left out, and for dopants that give them the measured added resistivity is typically four times r²SCAN's. For other impurities r²SCAN's is typically off by a factor of 1.6, either way. Both missed our pass mark of 1.5."], "members": [{"member": "Si", "note": "It's rough in r²SCAN and HSE06, for a reason that its own record gives. In r²SCAN the guest has moved 0.8 Å off the site of the Si that it replaces, so it isn't a plain substitution.", "r²SCAN": -49.0, "HSE06": -49.0}, {"member": "β-Si3N4", "note": "Our conductivity of pure β-Si3N4 is 1.5 to 2 times the measured one.", "r²SCAN": -29.0, "HSE06": -30.0, "PBEsol": -29.0}, {"member": "4H-SiC", "note": "It's at 2a (0, 0, 0).", "r²SCAN": -18.0, "HSE06": -19.0, "PBEsol": -18.0}, {"member": "3C-SiC", "r²SCAN": -16.0, "HSE06": -17.0, "PBEsol": -15.0}], "agreement": {"margin": 2.0, "all methods": {"on_each_member's_sign": {"agree": 4, "disagree": 0}, "on_each_pair's_order": {"agree": 5, "disagree": 0, "too_close_to_tell": 1}}, "HSE06 against r²SCAN": {"on_each_member's_sign": {"agree": 4, "disagree": 0}, "on_each_pair's_order": {"agree": 5, "disagree": 0, "too_close_to_tell": 1}, "mean_difference": -0.75, "mean_absolute_difference_as_percent_of_the_mean_size": 2.7, "mean_absolute_difference_in_changes_between_members_as_percent_of_their_mean_size": 2.7}, "PBEsol against r²SCAN": {"on_each_member's_sign": {"agree": 3, "disagree": 0}, "on_each_pair's_order": {"agree": 2, "disagree": 0, "too_close_to_tell": 1}, "mean_difference": 0.333, "mean_absolute_difference_as_percent_of_the_mean_size": 1.6, "mean_absolute_difference_in_changes_between_members_as_percent_of_their_mean_size": 7.7}}}]}